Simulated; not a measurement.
{"formula": "Cs2MnV2O6Br2", "space_group": "Cmm2", "property": "electronic permittivity and Born charges", "method": {"name": "HSE06 perturbation theory, with the ions held, on the structure from r²SCAN+U (U = 1.7 eV on Mn and 1 eV on V), in its magnetic order and averaged over that order's domains", "program": "dft", "known_error": "In our tests of HSE06 on 15 magnetic insulators, beside four in which it gave no value or didn't finish, the electronic permittivity was typically 6% from the measured one, and no crystal's mean error was much over 10%, except in two compounds of Eu, whose values were 20 and 51% too high."}, "notes": ["The indices and the reflectance, at normal incidence, hold well below the gap and above the vibrations, and the polarisability is by Clausius and Mossotti's relation. A single permittivity is a mean over directions, and the single index and the reflectance follow from the mean electronic permittivity. The principal indices are listed lowest first, and the birefringence is their spread.", "Tensors have x along a and y in the plane of a and b, and a Born tensor is that of the atom at its site's listed position, with a row for each direction of the field. An element's sites are numbered in the structure's order.", "The structure's stability wasn't tested in HSE06.", "The remaining notes are on the crystal's structure and ground state.", "In our tests on oxides of divalent Mn or Ni, the gap in r²SCAN with a U was mostly too narrow, by up to 1.8 eV.", "r²SCAN+U can choose the wrong magnetic order, or give one to a crystal that really has none."], "structure": {"cell": {"a": 5.671, "b": 17.862, "c": 5.724}, "sites": [["Cs", "4e", 0, 0.3656, 0], ["Mn", "2a", 0, 0, 0.467], ["V", "4e", 0, 0.1999, 0.4943], ["O", "4c", 0.25, 0.25, 0.3833], ["O", "4e", 0, 0.1117, 0.3972], ["O", "4e", 0, 0.2018, 0.7769], ["Br", "2a", 0, 0, 0.9275], ["Br", "2b", 0, 0.5, 0.4745]], "relaxed_in": "r²SCAN+U (U = 1.7 eV on Mn and 1 eV on V)", "starting_structure": "a calculated one from the Materials Project"}, "values": {"electronic_permittivity": 3.2, "refractive_index": 1.79, "principal_refractive_indices": [1.732, 1.811, 1.817], "birefringence": 0.085, "reflectance_below_the_gap": 0.08, "electronic_polarisability_Å3_per_formula_unit": 29.2, "electronic_permittivity_tensor": [[3.28, 0, 0], [0, 3.3, 0], [0, 0, 3.0]], "born_charges_e": [{"site": "Cs", "mean": 1.34, "tensor": [[1.32, 0, 0], [0, 1.34, -0.02], [0, 0.11, 1.35]]}, {"site": "Mn", "mean": 2.79, "tensor": [[2.76, 0, 0], [0, 3.05, 0], [0, 0, 2.56]]}, {"site": "V", "mean": 3.98, "tensor": [[4.72, 0, 0], [0, 4.37, -0.04], [0, 0.23, 2.85]]}, {"site": "O1", "mean": -2.3, "tensor": [[-4.05, -2.04, 0], [-1.98, -1.96, 0], [0, 0, -0.91]]}, {"site": "O2", "mean": -1.92, "tensor": [[-0.99, 0, 0], [0, -3.74, -0.68], [0, -0.67, -1.01]]}, {"site": "O3", "mean": -1.2, "tensor": [[-0.86, 0, 0], [0, -0.64, -0.19], [0, -0.09, -2.11]]}, {"site": "Br1", "mean": -1.25, "tensor": [[-1.08, 0, 0], [0, -0.81, 0], [0, 0, -1.86]]}, {"site": "Br2", "mean": -1.32, "tensor": [[-1.96, 0, 0], [0, -0.97, 0], [0, 0, -1.03]]}]}, "ground_state": {"method": "r²SCAN+U", "program": "dft", "energy_above_hull_meV_per_atom": 11, "magnetic_order": "antiferromagnetic"}, "run_times": {"this_property": ["HSE06 single point (26 atoms, 12 k-points, spin-polarised): 73 s on 16 vCPUs (AMD EPYC).", "HSE06 DFPT permittivity and Born charges with their ground state (26 atoms, 12 k-points, further k-points of its own for the field's response, spin-polarised): 9.5 min on 32 vCPUs (AMD EPYC).", "Together these used 5.4 vCPU-hours."]}}